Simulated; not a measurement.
{"formula": "Rb2MnSe2S", "space_group": "P-1", "property": "electric field gradients and quadrupole couplings", "method": {"name": "r²SCAN+rVV10", "program": "dft", "known_error": "In our tests on 74 crystals, none a known magnet or with a U, 83 quadrupole couplings lay typically 10% from the measured ones, but small ones can be far off, and in four salts with nearly degenerate d orbitals Fe's Mössbauer splittings were mostly 1.6 to 3 times too large."}, "notes": ["The gradients are for atoms at rest. Vzz is the tensor's principal value of largest size. A coupling is the size of eQVzz/h, for the isotope's tabulated quadrupole moment Q (Stone, IAEA, INDC(NDS)-0833, 2021). A site's number counts its element's sites in the structure's order.", "The gradients are those of the magnetic state, whose order, uneven filling of the orbitals or slight distortion can give a site a gradient or an asymmetry that the structure's symmetry forbids. Where it makes a site's atoms differ, the largest is given. An NQR line leaves out the hyperfine field of that order, which would split it.", "The remaining notes are on the crystal's structure and ground state.", "Without a U, the gap in r²SCAN+rVV10 of a compound with moments on an open d shell can be several times too narrow.", "r²SCAN+rVV10 can choose the wrong magnetic order, or give one to a crystal that really has none."], "caution": "Some of these results are doubtful; see the notes after them.", "values": {"sites": {"Rb1": {"Vzz_1e21_V_per_m2": 3.63, "asymmetry": 0.14, "isotope": "87Rb", "quadrupole_coupling_size_MHz": 11.7, "highest_NQR_line_MHz": 5.88}, "Rb2": {"Vzz_1e21_V_per_m2": 2.34, "asymmetry": 0.8, "isotope": "87Rb", "quadrupole_coupling_size_MHz": 7.56, "highest_NQR_line_MHz": 4.16}, "Mn": {"Vzz_1e21_V_per_m2": -2.01, "asymmetry": 0.28, "Vzz_axis": "at 90° to its shortest bond (to S)", "isotope": "55Mn", "quadrupole_coupling_size_MHz": 16.0, "highest_NQR_line_MHz": 4.74}, "Se1": {"Vzz_1e21_V_per_m2": 18.2, "asymmetry": 0.82}, "Se2": {"Vzz_1e21_V_per_m2": 18.4, "asymmetry": 0.94}, "S": {"Vzz_1e21_V_per_m2": -5.24, "asymmetry": 0.38, "isotope": "33S", "quadrupole_coupling_size_MHz": 8.79, "highest_NQR_line_MHz": 4.5}}}, "structure": {"cell": {"a": 6.93, "b": 7.171, "c": 8.961, "alpha": 70.94, "beta": 70.11, "gamma": 66.74}, "sites": [["Rb", "2i", 0.0853, 0.1819, 0.1487], ["Rb", "2i", 0.3428, 0.5507, 0.3206], ["Mn", "2i", 0.3858, 0.0427, 0.6647], ["Se", "2i", 0.1675, 0.3508, 0.7346], ["Se", "2i", 0.3872, 0.8207, 0.9119], ["S", "2i", 0.2929, 0.9487, 0.4928]], "relaxed_in": "r²SCAN+rVV10", "starting_structure": "a calculated one from the Open Quantum Materials Database"}, "ground_state": {"method": "r²SCAN+rVV10", "program": "dft", "energy_above_hull_meV_per_atom": 113, "magnetic_order": "antiferromagnetic"}, "notes_on_the_results": {"notes": ["By Löwdin's projections, Mn's d orbitals hold 5.55 electrons, and dxy + dx²−y² − (dxz + dyz)/2 − dz² is −0.17, with z along the axis of Vzz. These counts move charge from anions to cations, so they compare only between sites with like neighbours, and to about 0.03 electron. A positive imbalance makes Vzz more positive, but uneven p orbitals, which aren't counted, often outweigh it.", "Where the asymmetry is near 1, Vzz's sign and axis say little."]}, "run_times": {"this_property": ["r²SCAN+rVV10 single point with electric field gradients (24 atoms, 60 k-points, spin-polarised): 1.7 min on 16 vCPUs (Intel Xeon).", "r²SCAN+rVV10 single point (24 atoms, 60 k-points, spin-polarised): 4.2 min on 16 vCPUs (Intel Xeon).", "Together these used 94 vCPU-minutes."]}}